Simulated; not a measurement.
{"formula": "C17H15N3", "space_group": "P-1", "property": "band gap", "method": {"name": "HSE06, without phonons or spin–orbit coupling, but for the values that name the coupling", "program": "dft", "known_error": ""}, "notes": ["HSE06's band edges were sought on its k-mesh, at points where the ground state's bands lie at or near their edges, and where its own levels pointed to a narrower gap. So a place that symmetry doesn't fix is usually taken from those bands, and is only rough.", "Coordinates of k are in the reciprocal axes of the conventional cell."], "values": {"band_gap_eV": 2.88, "gap_type": "indirect", "valence_top_at": "zone-boundary point k = (0.5, 0, −0.5)", "conduction_bottom_at": "near k = (0.13, −0.2, 0.45)", "least_direct_gap_eV": 2.93, "least_direct_gap_at": "near k = (0.26, −0.25, 0.44)", "band_gap_with_spin_orbit_eV": 2.88}, "structure": {"cell": {"a": 8.016, "b": 9.145, "c": 9.998, "alpha": 109.28, "beta": 103.14, "gamma": 106.73}, "sites": [["C", "2i", 0.006, 0.2693, 0.0136], ["C", "2i", 0.0601, 0.3947, 0.6929], ["C", "2i", 0.0823, 0.046, 0.7969], ["C", "2i", 0.0901, 1.003, 0.1839], ["C", "2i", 0.1144, 0.5496, 0.8124], ["C", "2i", 0.1205, 0.7282, 0.3575], ["C", "2i", 0.1299, 0.8936, 0.0746], ["C", "2i", 0.183, 0.3173, 0.9987], ["C", "2i", 0.1965, 0.358, 0.6189], ["C", "2i", 0.1972, 0.535, 0.1749], ["C", "2i", 0.2214, 0.2042, 0.8892], ["C", "2i", 0.2471, 0.6962, 0.2909], ["C", "2i", 0.2592, 0.4722, 0.5408], ["C", "2i", 0.3102, 0.6747, 0.8758], ["C", "2i", 0.3545, 0.7559, 0.7687], ["C", "2i", 0.409, 0.648, 0.6479], ["C", "2i", 0.4238, 0.8211, 0.3276], ["H", "2i", 0.1088, 0.9588, 0.709], ["H", "2i", 0.1312, 0.2263, 0.5357], ["H", "2i", 0.1375, 0.4826, 0.4746], ["H", "2i", 0.1617, 0.8516, 0.4476], ["H", "2i", 0.1946, 0.1296, 0.2548], ["H", "2i", 0.2611, 0.9378, 0.0593], ["H", "2i", 0.2355, 0.7792, 0.7158], ["H", "2i", 0.32, 0.3685, 0.7022], ["H", "2i", 0.3156, 0.41, 0.4595], ["H", "2i", 0.3414, 0.7681, 0.9886], ["H", "2i", 0.3546, 0.2425, 0.8748], ["H", "2i", 0.4005, 0.6071, 0.8904], ["H", "2i", 0.4501, 0.716, 0.581], ["H", "2i", 0.4692, 0.8797, 0.8351], ["H", "2i", 0.4675, 0.3668, 0.2938], ["N", "2i", 0.0151, 0.4136, 0.1283], ["N", "2i", 0.2981, 0.4805, 0.0993], ["N", "2i", 0.4327, 0.0784, 0.6476]], "relaxed_in": "r²SCAN+rVV10", "starting_structure": "a measured one from the Crystallography Open Database"}, "ground_state": {"method": "r²SCAN+rVV10", "program": "dft", "energy_above_hull_meV_per_atom": 178, "band_gap_eV": 2.25, "magnetic_order": "none"}, "notes_on_the_results": {"notes": ["Spin–orbit coupling doesn't change the gap in r²SCAN on this structure, and so is taken not to change HSE06's."]}, "run_times": {"this_property": ["HSE06 single point with band energies (70 atoms, 18 k-points, bands at 8 k-points): 71 s on 32 vCPUs (Intel Xeon).", "r²SCAN single point, 2 runs (70 atoms): 6 s (18 k-points) and 44 s (80 k-points) on 16 vCPUs.", "r²SCAN single point with band energies, 3 runs (70 atoms, 18 k-points): from 14 s (bands at 46 k-points) to 33 s (bands at 97 k-points) on 16 vCPUs, summing to 73 s.", "r²SCAN+SOC single point with band energies (70 atoms, 18 k-points, with a search for the band edges over many further k-points): 43 s on 16 vCPUs (Intel Xeon).", "Together these used 82 vCPU-minutes.", "Of these, the runs added for a study of the band edges with spin–orbit coupling (methods run: r²SCAN, r²SCAN+SOC) used 44 vCPU-minutes.", "A calculation may also rest on runs that weren't added for it."]}}